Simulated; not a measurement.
{"formula": "Y4GeSi3", "space_group": "Pmm2", "property": "relaxed structure and formation energy", "method": {"name": "r²SCAN", "program": "dft", "known_error": "On alloys and other crystals with few anions or none in our tests, it missed measured formation enthalpies by 0.05 eV per atom and volumes by 1.5% on average. Its competing phases and elements may have used any of our builds. Put on one zero, their energies agreed within 0.13 meV per atom in nine of ten, but about one magnetic run in fifty ended in another state."}, "notes": ["A learned potential took the relaxation's first steps, and DFT finished it. No distortion of lower symmetry was looked for, except any that an order of spins or orbitals brings, so the crystal may be unstable against one.", "The hull is built from a list of measured and predicted phases of these elements, in the same method. Most of those were relaxed by a learned potential and then loosely by DFT, which in a few left the potential's cell as it was.", "In our tests the cohesive energies of 22 transition metals missed by 0.4 eV per atom on average, and a compound carries its elements' errors in proportion.", "The states at the Fermi level are averaged over about 0.1 eV.", "A label such as Y1 counts that element's sites, in the structure's order.", "The formation energy is relative to hcp Y (ferromagnetic in r²SCAN, unlike the real metal; the moments lower that metal by about 40 meV per Y atom), diamond Ge and diamond Si.", "Our list of phases has no other structure of this formula, so none was compared."], "values": {"formation_energy_eV_per_atom": -0.914, "energy_above_hull_meV_per_atom": 5, "cohesive_energy_eV_per_atom": 5.21, "band_gap_eV": 0.0, "states_at_fermi_level_per_eV_per_atom": 0.46, "unenhanced_sommerfeld_coefficient_mJ_per_K2_per_mol_of_atoms": 1.09, "density_g_per_cm3": 4.84, "volume_Å3_per_atom": 21.97, "magnetic_order": "none", "dimensions_of_bonding": 3, "is_polar": true, "nearest_neighbours_Å": {"Si–Si": 2.51, "Ge–Si": 2.57, "Y–Ge": 2.96, "Y–Si": 2.96}, "neighbours": {"Y1": "6 Si (4 at 2.96 and 2 at 3.12 Å), 1 Ge at 2.99 Å and 6 Y (2 at 3.52 and 4 at 3.72 Å)", "Y2": "5 Si (4 at 2.96 and 1 at 3.00 Å), 2 Ge at 3.18 Å and 6 Y (2 at 3.56 and 4 at 3.70 Å)", "Y3": "7 Si (5 at 2.97 and 2 at 3.14 Å) and 6 Y (2 at 3.52 and 4 at 3.70 Å)", "Y4": "4 Ge at 2.96 Å, 3 Si (1 at 3.00 and 2 at 3.18 Å) and 6 Y (2 at 3.56 and 4 at 3.72 Å)", "Ge": "2 Si at 2.57 Å (97° apart) and 7 Y (4 at 2.96, 1 at 2.99 and 2 at 3.18 Å)", "Si1 and Si3": "2 Si at 2.51 Å (101° apart) and 7 Y at 2.96 to 3.14 Å", "Si2": "2 Ge at 2.57 Å (97° apart) and 7 Y (4 at 2.96, 1 at 2.97 and 2 at 3.18 Å)"}, "shortest_distances_of_other_pairs_Å": {"Ge–Ge": 3.86}, "lowest_mixture_of_other_formulas": [{"formula": "YSi", "space_group": "Cmcm", "share_of_atoms": 0.75, "formation_energy_eV_per_atom": -0.9, "structure_is_from": "the Materials Project"}, {"formula": "YGe", "space_group": "Cmcm", "share_of_atoms": 0.25, "formation_energy_eV_per_atom": -0.977, "structure_is_from": "the Materials Project"}], "energy_above_that_mixture_meV_per_atom": 5}, "structure": {"cell": {"a": 3.865, "b": 4.291, "c": 10.597}, "sites": [["Y", "1a", 0, 0, 0], ["Y", "1b", 0, 0.5, 0.497], ["Y", "1c", 0.5, 0, 0.2782], ["Y", "1d", 0.5, 0.5, 0.7791], ["Ge", "1a", 0, 0, 0.718], ["Si", "1b", 0, 0.5, 0.2137], ["Si", "1c", 0.5, 0, 0.558], ["Si", "1d", 0.5, 0.5, 0.0622]], "relaxed_in": "r²SCAN", "before_relaxation": {"source": "a guess, made by putting other elements into another crystal's structure, and relaxing or resizing it with learned potentials", "space_group": "Pmm2", "cell": {"a": 3.859, "b": 4.296, "c": 10.607}, "sites": [["Y", "1a", 0, 0, 0], ["Y", "1b", 0, 0.5, 0.4976], ["Y", "1c", 0.5, 0, 0.2803], ["Y", "1d", 0.5, 0.5, 0.7808], ["Ge", "1a", 0, 0, 0.7179], ["Si", "1b", 0, 0.5, 0.2145], ["Si", "1c", 0.5, 0, 0.5599], ["Si", "1d", 0.5, 0.5, 0.0646]]}}, "notes_on_the_results": {"notes": ["The relaxed crystal is itself among the listed phases, one built by analogy with a form of Tb₄GeSi₃.", "No lower state came from starting with parallel spins."]}, "run_times": {"relaxation_and_ground_state": ["The learned potential PET-MAD, first guess at the structure, which DFT may not use (8 atoms): 11 s on 4 vCPUs (Intel Xeon).", "r²SCAN single point, 5 runs (8 atoms): from 10 s (192 k-points, light settings) to 26 s (192 k-points, spin-polarised, light settings) on 4 vCPUs (AMD EPYC), summing to 92 s.", "r²SCAN relaxation, 2 runs (8 atoms): 11 s (240 k-points, 6 steps) and 12 s (528 k-points, 3 steps) on 16 vCPUs (AMD EPYC).", "r²SCAN single point with band energies (8 atoms, 270 k-points, bands at 236 k-points): 11 s on 16 vCPUs (AMD EPYC).", "Together these used 16 vCPU-minutes."]}}